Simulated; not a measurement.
{"formula": "Rh", "space_group": "Fm-3m", "property": "dilute substitutional solute", "of": {"solute": "Mg"}, "method": {"name": "r²SCAN supercell, relaxed in a fixed cell and corrected for its strain", "program": "dft", "known_error": "In pure non-magnetic metals, plain r²SCAN missed 22 measured heats of solution by 0.13 eV on average and up to 0.5, 32 changes of volume by 0.6 Å³ and up to 3.8, with transition metals' the worst, and 18 bindings with a vacancy by 0.07 eV and up to 0.2, and all three heats at saturation were 0.3 to 0.7 eV too high."}, "notes": ["One atom of Mg took the place of one of Rh in a supercell of 48 atoms that repeats every 9.3 Å, and the atoms were relaxed in the fixed cell.", "No site between the atoms was calculated. Each relaxation kept its starting symmetry, so a lower form with less would have been missed. Zero-point motion and the entropy of vibrations are left out."], "values": {"replaces": "Rh", "heat_of_solution_from_its_element_eV": -0.85, "heat_of_solution_at_saturation_eV": 0.35, "change_of_volume_Å3_per_solute_atom": 1.5, "strongest_binding_with_a_neighbouring_vacancy_eV": -0.07}, "structure": {"cell": {"a": 3.8}, "sites": [["Rh", "4a", 0, 0, 0]], "relaxed_in": "r²SCAN", "starting_structure": "a measured one from the Crystallography Open Database"}, "ground_state": {"method": "r²SCAN", "program": "dft", "energy_above_hull_meV_per_atom": 0, "magnetic_order": "none"}, "notes_on_the_results": {"notes": ["Its heat of solution is −0.85 eV, counted from hcp Mg (space group P6_3/mmc), so dissolving it gives off heat. At saturation the heat is 0.35 eV, with a chemical potential, counted from the element at 0 K, of −1.20 eV for Mg, in equilibrium with solid MgRh₇ from Alexandria. That heat depends on how stable solid MgRh₇ really is, for which only a predicted structure was used. The higher that is, the less dissolves.", "Relaxing moves the nearest atoms: 12 Rh by 0.01 Å outwards on average. By the cell's stress and the host's bulk modulus, each atom of Mg would swell the crystal by 1.5 Å³, or 11% of a mean atom's volume. No moment was put on the solute.", "Its binding energy with a vacancy of Rh at 2.69 Å is −0.07 eV, so they repel. There the Mg moves 0.13 Å towards the empty site. That is counted from the solute and the vacancy in cells of their own, with every cell corrected for its strain."]}, "run_times": {"this_property": ["Choice of a supercell: 4 s on 16 vCPUs (AMD EPYC).", "r²SCAN single point, 3 runs (1 atom, 12,096 k-points): 37 to 44 s each on 4 vCPUs (AMD EPYC), summing to 2.0 min.", "r²SCAN single point, 6 runs: from 57 s (47 atoms, 3×3×3 k-mesh, spin-polarised) to 6.2 min (47 atoms, 252 k-points) on 16 vCPUs (AMD EPYC), summing to 16 min.", "r²SCAN relaxation in a fixed cell, 6 runs (3×3×3 k-mesh): from 27 s (48 atoms, 4 steps) to 69 s (47 atoms, 5 steps) on 16 vCPUs (AMD EPYC), summing to 4.4 min.", "Together these used 5.5 vCPU-hours.", "Its runs, timed or not, include those on the perfect crystal, but not any shared ones behind its elements' energies and its competing phases."]}}